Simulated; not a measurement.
{"formula": "NiPt2S4", "space_group": "Fd-3m", "property": "elastic stiffness", "method": {"name": "r²SCAN, from the stresses under strains of about 1% with the atoms relaxed, at 0 K", "program": "dft", "known_error": "In our tests of r²SCAN on semiconductors and insulators without moments, the bulk modulus was typically 6% from the measured one (167 crystals), and the shear modulus 4%, mostly too high (57). The strained cells have tetrahedra with Blöchl's correction."}, "notes": ["The constants are the independent ones, in Voigt's notation.", "The first three moduli are a polycrystal's, as Hill's means of Reuss's and Voigt's bounds, and they give the sound speeds and the Debye temperature. The hydrostatic bulk modulus is a single crystal's, in the limit of zero pressure. The minimum conductivity is Cahill's estimate of what vibrations alone would carry in the same solid fully disordered, at high temperature, and isn't the crystal's.", "An elastically stable crystal can still have unstable vibrations.", "The values leave out spin–orbit coupling."], "caution": "The crystal's structure or ground state is in some doubt; see the notes after the results.", "values": {"bulk_modulus_GPa": 133, "shear_modulus_GPa": 62.4, "young_modulus_GPa": 162, "poisson_ratio": 0.3, "elastically_stable": true, "elastic_constants_GPa": {"C11": 227, "C12": 86.3, "C44": 57.5}, "density_g_per_cm3": 8.14, "hydrostatic_bulk_modulus_GPa": 133, "bulk_modulus_bounds_GPa": [133, 133], "shear_modulus_bounds_GPa": [62.1, 62.7], "universal_anisotropy_index": 0.05, "bulk_over_shear_modulus": 2.14, "young_moduli_along_x_y_z_GPa": [180, 180, 180], "linear_compressibilities_along_x_y_z_per_TPa": [2.5, 2.5, 2.5], "longitudinal_sound_speed_km_per_s": 5.16, "transverse_sound_speed_km_per_s": 2.77, "mean_sound_speed_km_per_s": 3.09, "debye_temperature_K": 359, "minimum_lattice_thermal_conductivity_W_per_m_K": 0.91}, "structure": {"origin_choice": 2, "cell": {"a": 9.801}, "sites": [["Ni", "8a", 0.125, 0.125, 0.125], ["Pt", "16d", 0.5, 0.5, 0.5], ["S", "32e", 0.2548, 0.2548, 0.2548]], "relaxed_in": "r²SCAN", "starting_structure": "a calculated one from the Alexandria database"}, "ground_state": {"method": "r²SCAN", "program": "dft", "energy_above_hull_meV_per_atom": 43, "magnetic_order": "none"}, "notes_on_the_results": {"notes": ["The remaining notes are on the crystal's structure and ground state.", "In r²SCAN, a gap as narrow as this crystal's is often half the real one, or less."]}, "run_times": {"this_property": ["r²SCAN relaxation in a fixed cell for the elastic constants, 2 runs (14 atoms, 10×10×10 k-mesh, 4 steps): 46 to 52 s each on 16 vCPUs (Intel Xeon)."]}}